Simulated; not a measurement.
{"step": "CH3CH2I* → CH2CH2I* + H*", "face": "W(110)", "about": "Part of a network of reactions for the thermal atomic layer deposition of W on itself. The slab was cut from the crystal at rev-vdW-DF2's lattice (a = 3.172 Å), and is 6.7 Å thick, with its lowest 50% of atoms held. In rev-vdW-DF2's tests of this slab with Cl, CO and an adatom, a finer k-mesh than the energies' moved an energy of adsorption by up to 0.04 eV (2.1%), a wider cell (where the site was the same) by 0.010 eV (0.5%), and more held layers by 0.02 eV (0.8%), where the percentages are of those energies' mean size.", "method": "Plane-wave PAW DFT in our DFT code. rev-vdW-DF2 made the structures and vibrations, from starts that learned potentials proposed, and r²SCAN+rVV10, optB88-vdW and RPBE are single points on those structures. optB88-vdW is close kin to rev-vdW-DF2, so their agreement shows little, and RPBE has no dispersion, so it binds large fragments too weakly. A star marks what is adsorbed. Each fragment is alone in its cell on a clean face, where a film that grows is crowded and rough. Energies are electronic, with no zero-point energy unless they say so. The slab is W64, with its lowest 32 atoms held, in a cell of 1.14 nm² by 25 Å, with a dipole correction. Its k-mesh is 3×3 for structures and 3×3 for energies, which are extrapolated from a Gaussian smearing of 0.2 eV. Each energy had a search for lower electronic states. rev-vdW-DF2's also tested for a magnet, and the other methods have spin only where it found one. Wavenumbers are with the slab held still, so by the reduced mass the stretch of a bond to one of its atoms is too low, by up to about half where that atom is much the lighter. Reactants and products are each at their lowest found, and apart, from runs that aren't among those timed here. Free molecules and solids were relaxed in rev-vdW-DF2 too, in cells and meshes of their own, and each method has one cutoff for them and the slab. Atoms count as bonded within 1.22 times the sum of their covalent radii plus 0.1 Å, and hollows of different stacking aren't told apart.", "search": "The learned potential PET-MAD began 18 scans and 40 guesses with the bonds half made, and refined the lowest, which it also tried at 24 other places. Another learned potential climbed from 32 copies of the lowest tops. DFT tried 1 of the lowest paths, and a lower one may exist. Moves between sites and conformers are taken to be faster than the step. One calculator jumped between all these structures, which is the likely cause of any warning on its trajectory's energy.", "known_errors": ["Against 15 barriers of small molecules on Ru, Rh, Ir and NiAl, derived from measurements (three are those of functionals that match molecular beams, one of them RPBE), the mean absolute error was 0.41 eV (46% of the mean size) in rev-vdW-DF2, 0.50 (55%) in r²SCAN+rVV10, 0.35 (39%) in optB88-vdW and 0.16 (18%) in RPBE. On average rev-vdW-DF2 put the 7 from the gas 0.56 eV (77%) too low, the 5 splittings on the surface 0.29 eV (31%) too low and the 3 recombinations 0.28 eV (22%) too high. In rev-vdW-DF2, 29 differences between them of over 0.2 eV (0.87 on average) were 58% off, and 86% had the right sign. So rev-vdW-DF2 missed our pass mark (0.2 eV and 25%, with differences under 50% off and 85% right in sign). RPBE met it. Trends between faces are barely tested. No measured case had a halogen, a precursor or a large ligand, or was on Mo or a silicide.", "A random 162 steps were searched again on PET-MAD alone, about three times as hard and from another seed. In rev-vdW-DF2 its top was over 0.1 eV lower (about 14% of a typical barrier) in 24, and that much higher in 11. Only 10 of the lower ones were converged saddles that lead to the products, and those were at most 0.5 eV lower.", "As a test of the program alone, VASP made r²SCAN+rVV10 single points on the same structures for 1099 steps of smaller fragments without spin. Its barriers differed from our DFT code's by a mean 0.004 eV (0.6% of their mean size), and by at most 0.03."], "outcome": "The top is a saddle that was converged on DFT's forces, with a negative curvature along its mode. DFT relaxations from its two sides gave the structures before and after it. Those could stop at 0.05 eV/Å, so either may be a shelf and no true minimum.", "top_above_the_reactants_eV": {"rev-vdW-DF2": 0.09, "r²SCAN+rVV10": 0.05, "optB88-vdW": 0.13, "RPBE": 0.27, "range": "0.22 eV, 163% of their mean size (0.08 eV without RPBE)"}, "top_above_the_free_molecule_eV": {"rev-vdW-DF2": -1.26, "r²SCAN+rVV10": -1.51, "optB88-vdW": -1.2, "RPBE": -0.24, "range": "1.27 eV, 121% of their mean size (0.31 eV without RPBE)", "signs": "agree"}, "reaction_energy_eV": {"rev-vdW-DF2": -0.56, "r²SCAN+rVV10": -0.78, "optB88-vdW": -0.41, "RPBE": -0.17, "range": "0.61 eV, 127% of their mean size (0.37 eV without RPBE)", "signs": "agree"}, "rates": {"about": "By transition-state theory, at kT/h over the highest in free energy of the top and the two sides, with no tunnelling, diffusion or count of equivalent paths. Where two fragments meet, a constant is per site, and is to be multiplied by both coverages. The adsorbate's atoms vibrate harmonically on a rigid slab, with imaginary modes and those under 50 cm⁻¹ raised to that, which understates the entropy of what is loosely bound.", "°C": [200, 300, 400], "forward": {"rev-vdW-DF2_zero_point_change_to_the_top_eV": -0.1, "rev-vdW-DF2_prefactor_over_the_top_at_300_°C_per_s": "1.0e+12", "log10_rate_constant_per_s": {"rev-vdW-DF2": [12.1, 12.1, 12.1], "r²SCAN+rVV10": [12.5, 12.4, 12.4], "optB88-vdW": [11.7, 11.8, 11.8], "RPBE": [10.1, 10.5, 10.7], "range": [2.4, 1.9, 1.7], "range_without_RPBE": [0.8, 0.6, 0.6]}}, "backward": {"rev-vdW-DF2_zero_point_change_to_the_top_eV": 0.08, "rev-vdW-DF2_prefactor_over_the_top_at_300_°C_per_s": "2.9e+13", "log10_rate_constant_per_s": {"rev-vdW-DF2": [5.7, 7.1, 8.1], "r²SCAN+rVV10": [3.7, 5.4, 6.6], "optB88-vdW": [6.8, 8.0, 8.8], "RPBE": [7.8, 8.8, 9.5], "range": [4.1, 3.4, 2.9], "range_without_RPBE": [3.1, 2.6, 2.2]}}, "from_the_gas": {"about": "Of an ideal gas that is trapped at every collision, and then either leaves or takes this step, on 15 sites a nm².", "collisions_per_site_and_s_at_10_Pa": [6500.0, 5900.0, 5400.0], "log10_chance_per_collision": {"rev-vdW-DF2": [0.0, 0.0, 0.0], "r²SCAN+rVV10": [0.0, 0.0, 0.0], "optB88-vdW": [0.0, 0.0, 0.0], "RPBE": [-1.1, -1.5, -1.8], "range": [1.1, 1.5, 1.8], "range_without_RPBE": [0.0, 0.0, 0.0]}}}, "in_rev-vdW-DF2": {"apart": {"CH3CH2I*": "I to 2 W", "CH2CH2I*": "C to 2 W; H to 1 W; I to 2 W", "H*": "H to 3 W"}, "along_the_path": {"before": {"eV_against_the_top_on_the_structures_mesh": -0.07, "parting_C1–H4_Å": 1.11, "bonded": "I to 3 W"}, "top": {"eV_against_the_top_on_the_structures_mesh": 0.0, "parting_C1–H4_Å": 1.21, "bonded": "H to 1 W; I to 3 W"}, "after": {"eV_against_the_top_on_the_structures_mesh": -2.6, "parting_C1–H4_Å": 2.96, "bonded": "C to 2 W (×2); H to 1 W (×2); H to 3 W; I to 3 W"}}, "at_the_top": {"bonds_to_the_slab_Å": {"H4–W(s)": [2.07], "I8–W(s)": [2.8, 2.82, 3.08]}, "own_bonds_Å": {"C1–H2": 1.1, "C1–H3": 1.11, "C1–H4": 1.21, "C1–C5": 1.45, "C5–H6": 1.09, "C5–H7": 1.09}, "bader_charge_e": -0.33, "bader_charges_e": {"C1": -0.06, "H2": 0.04, "H3": 0.02, "H4": -0.07, "C5": -0.11, "H6": 0.04, "H7": 0.04, "I8": -0.23}, "work_function_eV": {"clean": 5.02, "with_it": 4.3}, "d_band_centre_of_the_bonded_atoms_when_clean_eV": 0.0, "largest_move_of_a_slab_atom_Å": 0.07, "wavenumbers_cm-1": "70i 55 68 71 125 137 158 286 434 624 763 838 955 1066 1142 1192 1364 1423 1443 1785 2841 3004 3044 3138", "structure_Å": "C1 0.00 0.00 2.88; H2 0.02 1.00 3.34; H3 1.01 -0.25 2.49; H4 -0.66 0.26 1.90; C5 -0.60 -1.05 3.67; H6 -0.22 -2.06 3.59; H7 -1.09 -0.79 4.61; I8 -2.83 -1.68 2.35; W(s) 0.15 -0.15 0.04; W(s) -4.49 -2.77 -0.01; W(s) -2.64 -0.12 0.03; W(s) -1.66 -2.79 0.04"}}, "notes": ["Past the top further bonds part, to give C2H4* + H* + I*, so the path doesn't end at the equation's products, and any backward rate follows only from detailed balance.", "No barrier was sought between the gas and its adsorbed state."], "run_times": ["a search for a fragment's poses with the learned potential PET-MAD (72 atoms): 227 s on 16 vCPUs (AMD EPYC).", "a search for a step's saddles with the learned potential PET-MAD (72 atoms): 1,085 s on 16 vCPUs (Intel Xeon).", "rev-vdW-DF2 search for a saddle and its ends in our DFT code, with the learned potential PET-MAD choosing the steps (72 atoms): 4,269 s on 16 vCPUs (Intel Xeon).", "rev-vdW-DF2 relaxation of a slab in our DFT code (64 atoms): 78 s on 16 vCPUs (Intel Xeon).", "rev-vdW-DF2 single point on a slab in our DFT code, with a search for lower electronic states, 3 runs (64 to 72 atoms): 122 to 451 s each on 16 vCPUs (AMD EPYC, Intel Xeon).", "r²SCAN+rVV10 single point on a slab in our DFT code, with a search for lower electronic states, 2 runs (64 to 72 atoms): 151 to 556 s each on 16 vCPUs (AMD EPYC, Intel Xeon).", "optB88-vdW single point on a slab in our DFT code, with a search for lower electronic states, 2 runs (64 to 72 atoms): 45 to 68 s each on 16 vCPUs (AMD EPYC).", "RPBE single point on a slab in our DFT code, with a search for lower electronic states, 2 runs (64 to 72 atoms): 29 to 52 s each on 16 vCPUs (AMD EPYC).", "searches for saddles and their ends with a learned potential, and not DFT (72 atoms): 35 s on one shared H100.", "rev-vdW-DF2 force constants of an adsorbate by finite differences in our DFT code, 2 runs (72 atoms): 755 to 909 s each on 16 vCPUs (AMD EPYC)."]}